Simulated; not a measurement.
{"film": "amorphous In–Ga–Zn oxide (In:Ga:Zn = 2:3:1)", "defect": "one H in an oxygen vacancy", "method": "Plane-wave PAW DFT in VASP 6.6.1, with the potentials In_d, Ga_d_GW, Zn, O and H, at 450 eV, in a periodic amorphous cell of about 72 metal atoms, made self-consistent at the one k-point (¼, ¼, ¼). Each run begins with a rough one in PBEsol, which in a charged cell gives a BRMIX warning, as it starts from neutral atoms. Every run is a single point at a structure that r²SCAN relaxed in our DFT code, in a cell that a learned potential had quenched. A defect's structure is a minimum from a search about one site. It needn't be the lowest there, nor its charge the stable one. The cell has one defect for about 100 O, and a uniform background cancels any charge. Its O are matched to the perfect film's by the least movement, which also names any vacant site, and a distance from the defect is from the nearest of that site and its H. r²SCAN and LAK are meta-GGAs, and HSE06 is a screened hybrid. A shift is a core electron's binding energy, as XPS sees it, less its element's mean in the perfect cell. An initial-state shift has no hole, and is that of the depth of r²SCAN's 1s level, for the metals too. A shift with the hole comes from the cost in total energy of taking an electron from one atom's O 1s, In 3d, Ga 2p or Zn 2p shell and out of the cell, while the valence electrons relax, without spin, and the atoms and the other core electrons are held. That cost less the 1s level's depth is set against its mean over eight O, or two atoms of that metal, drawn at random from the perfect cell, and the difference is added to the initial-state shift. A defect's cell is aligned with the perfect one on the levels of the half of the atoms that lie furthest from the defect. The atoms described are any hydroxyl's O, the nearest metal to any H on metal and, where electrons are trapped, the nearby metal or pair of metals whose spheres gain most s electrons in r²SCAN. Beside an H, those must also match the metals that hold the electrons in our DFT code. If that leaves no O or no metal, the most changed one is added, which is that within 4 Å whose 1s level the defect moves most, up or down. In, Ga and Zn count as bonded to O within 2.65, 2.35 and 2.5 Å, and to H within 2.45, 2.2 and 2.25, and H to O within 1.3.", "film's_making": "The film is modelled by 8 cubic, periodic and stoichiometric cells of 174 atoms, with no surface and no hydrogen of their own. A learned potential cooled each from a melt, at 10 K/ps from 1,900 to 700 K, at no pressure. r²SCAN relaxed the cells to zero pressure, though a cube keeps a shear stress of about 1 GPa, and aged them: it put a vacancy (neutral, and +2) or a proton at each O, or a hydride beside each metal atom, relaxed, undid that and relaxed again, and kept any form that was over 0.04 eV lower with no O–O or metal–metal bond. A wider search can still find lower ones. A sputtered or ALD film isn't made so, and its structure may differ.", "known_errors": "An initial-state shift can have the wrong sign beside a defect: in our first 450 or so defects, r²SCAN's hole added 0.4 to 1.0 eV at a hydroxyl, and took 0.3 to 1.0 eV from a metal with trapped electrons, 0.2 ± 0.1 from a hydride's metal and 0.1 ± 0.2 from an O beside a vacancy. Beside a charged defect that was alone, with no free carriers, the shifts would be roughly 0.2 eV higher for each positive charge and lower for each negative one, which can be 100% of them, and that isn't added. The few drawn atoms leave the zero of the shifts with a hole unsure by about 0.04 eV, or 8% of a shift of 0.5 eV. In five defects' cells, a cutoff of 600 eV or four k-points moved r²SCAN's shifts by at most 0.01 eV, or 2% of their mean size. Between gases, such shifts were within about 5% of those of PySCF with all electrons, though each metal had only two or three gases. No larger cell was tried, and no second code has repeated a film.", "lab_check": "Against hydroxyls' measured O 1s shifts in eight crystalline hydroxides and oxyhydroxides, r²SCAN's were 14% (0.16 eV) off on average, mostly too small, which passes our bar of 25%. LAK's and HSE06's were 12% off. In amorphous InGaZnO₄, ZnGa₂O₄ and ZnAl₂O₄, seven separations of O 1s from a metal's line, less the same in that metal's own oxide, were 92% (0.23 eV) off in r²SCAN, which misses that bar, though the sources themselves scatter by 0.1 to 0.3 eV. The shifts of metal–metal bonds in GaSe and InSe had the right sign and were 33% too small, but are too few for a test. No shift at a vacancy or a hydride was checked.", "series": "XPS shifts: single H atoms in oxygen vacancies in amorphous In–Ga–Zn oxide (In:Ga:Zn = 2:3:1)", "cell": {"name": "cell 8, site 119", "atoms_with_no_defect": "In24 Ga36 Zn12 O102", "side_Å": 12.92, "film's_density_g/cm³": 5.81}, "charge": "−1", "hydrogen_is": "H on metal", "metals_about_the_vacant_site_in_the_perfect_film": "InGaZn", "atoms_within_4_Å_of_the_defect_or_described_below,_by_their_numbers_in_this_cell,_xyz_in_Å": "the vacant site: -0.02 0.55 0.43; H 173: 0.00 0.00 0.00; Zn 71: -1.50 -0.79 -0.12; In 20: 0.85 1.54 -0.74; Ga 48: 1.12 1.61 2.07; O 97: -0.68 -1.58 -1.83; O 120: -2.24 0.78 -1.26; O 131: 2.11 -1.77 -0.41; O 108: -1.95 -0.86 2.01; O 166: 1.55 -0.14 2.75; O 132: -0.07 -2.81 1.09; O 145: 0.15 1.25 -2.77; Ga 45: 0.88 -2.44 -1.66; In 19: 1.72 -1.94 1.70; O 111: -0.80 3.28 -0.89; O 149: -2.43 1.96 1.94; In 3: -2.61 2.44 -0.07; O 119: 2.67 0.79 -1.88; O 147: 0.10 2.27 3.54; O 72: 1.90 3.49 -0.27; Ga 31: -1.61 0.71 -3.16; O 125: -3.17 -1.74 -0.74; Ga 26: -1.30 -2.48 2.62; Ga 54: 3.64 -0.82 -0.96; Zn 63: 1.68 0.06 -3.52; Ga 42: -1.51 3.09 3.07", "about_this_form": ["In r²SCAN this form's highest filled level lies over the conduction edge or within 0.3 eV of it, so in a larger cell the band may take its electrons.", "Its H is bonded as at charge +1, and metals nearby trap the two further electrons. Except in Ga-rich films with no In, such forms nearly always lie over their site's form at +1 in HSE06, even with the Fermi level at the conduction edge.", "The film doesn't go back once this defect is undone, so its changes include a lasting rearrangement."], "atoms": [{"line": "O 1s of atom 108", "is": "the most changed O within 4 Å", "neighbours_(and_how_many_O_each_metal_has)": "Ga at 1.85 Å (5 O), Ga at 1.89 Å (5 O), Zn at 2.18 Å (4 O)", "from_the_defect_Å": 2.87, "in_the_perfect_film": "Ga at 1.90 Å (5 O), Ga at 1.92 Å (5 O), Ga at 1.94 Å (5 O)", "moved_from_there_Å": 0.59, "initial-state_shift_in_r²SCAN_eV": -0.1, "of_which_the_change_from_the_perfect_film_eV": -0.77, "shift_with_the_hole_eV": {"r²SCAN": -0.29, "LAK": -0.28, "HSE06": -0.32}}, {"line": "Zn 2p of atom 71", "is": "the nearest metal to an H on metal", "neighbours": "O at 2.02, 2.06, 2.08 and 2.18 Å; H at 1.69 Å; nearest metal In at 3.21 Å", "from_the_defect_Å": 1.69, "in_the_perfect_film": "O at 1.95, 1.97, 1.98 and 2.04 Å; nearest metal Ga at 3.11 Å", "moved_from_there_Å": 0.28, "initial-state_shift_in_r²SCAN_eV": -0.14, "of_which_the_change_from_the_perfect_film_eV": 0.04, "shift_with_the_hole_eV": {"r²SCAN": -0.47, "LAK": -0.5, "HSE06": -0.53}}, {"line": "Ga 2p of atom 48", "is": "a metal with a share of the trapped electrons", "neighbours": "O at 1.91, 1.92 and 2.09 Å; nearest metal In at 2.82 Å", "from_the_defect_Å": 2.26, "in_the_perfect_film": "O at 1.84, 1.88, 1.90, 1.94 and 2.31 Å; nearest metal Ga at 2.94 Å", "moved_from_there_Å": 1.67, "s_electrons_gained_in_r²SCAN": 0.23, "initial-state_shift_in_r²SCAN_eV": 0.15, "of_which_the_change_from_the_perfect_film_eV": -0.2, "shift_with_the_hole_eV": {"r²SCAN": -0.46, "LAK": -0.48, "HSE06": -0.5}}, {"line": "In 3d of atom 20", "is": "a metal with a share of the trapped electrons", "neighbours": "O at 2.17, 2.27, 2.27 and 2.40 Å; H at 1.91 Å; nearest metal Ga at 2.82 Å", "from_the_defect_Å": 1.77, "in_the_perfect_film": "O at 2.06, 2.08, 2.14, 2.20 and 2.32 Å; nearest metal Zn at 3.20 Å", "moved_from_there_Å": 0.34, "s_electrons_gained_in_r²SCAN": 0.05, "initial-state_shift_in_r²SCAN_eV": 0.5, "of_which_the_change_from_the_perfect_film_eV": 0.11, "shift_with_the_hole_eV": {"r²SCAN": -0.03, "LAK": -0.03, "HSE06": -0.06}}], "other_atoms_within_4_Å": {"columns": "the atom (and its neighbours), its distance from the defect in Å, its initial-state shift in r²SCAN, and the change in that from the perfect film, in eV", "rows": ["O 97 (InGaZn) 2.51 -0.72 -0.27", "O 120 (In2GaZn) 2.69 -0.36 0.02", "O 131 (InGa2) 2.79 0.10 -0.07", "O 166 (InGa2) 2.88 0.15 0.11", "O 132 (In2Ga) 3.02 -0.06 -0.10", "O 145 (InGaZn2) 3.04 -0.32 -0.21", "Ga 45 (4 O) 3.08 -0.19 -0.11", "In 19 (5 O) 3.10 0.10 -0.02", "O 111 (In3Ga) 3.12 0.83 -0.15", "O 149 (InGa2, was InGa3) 3.17 0.18 -0.31", "In 3 (5 O) 3.24 -0.02 -0.18", "O 119 (InGa2Zn) 3.36 0.15 -0.19", "O 147 (Ga3) 3.55 0.41 -0.11", "O 72 (In3Zn) 3.58 0.08 -0.41", "Ga 31 (5 O) 3.62 -0.29 -0.01", "O 125 (In3Zn) 3.69 -0.53 -0.27", "Ga 26 (5 O) 3.84 0.25 -0.16", "Ga 54 (5 O) 3.85 -0.06 -0.08", "Zn 63 (4 O) 3.90 -0.07 -0.17", "Ga 42 (4 O) 3.95 0.23 -0.08"]}, "initial-state_shifts_in_r²SCAN_of_the_cell's_101_O": {"mean_change_from_the_perfect_film_of_the_13_within_4_Å_eV": -0.21, "greatest_eV": {"here": 0.83, "at_the_same_sites_in_the_perfect_film": 0.98}, "number_over_+0.8_eV": {"here": 2, "at_the_same_sites_in_the_perfect_film": 3}}, "rough_addition_to_the_shifts_beside_the_defect_if_it_were_alone,_with_no_background_or_free_carriers,_as_a_point_charge_in_the_film's_calculated_static_permittivity_eV": -0.2, "mean_seconds_for_one_hole_on_16_vCPUs,_with_the_last_two_starting_from_r²SCAN's_orbitals": {"the start in PBEsol": 243, "r²SCAN": 350, "LAK": 467, "HSE06": 2598}, "run_times": ["r²SCAN ground state, with core levels and field gradients, in VASP, 2 runs (174 atoms): 685 to 760 s each on 16 vCPUs (Intel Xeon).", "single points with a core hole in r²SCAN, then LAK, then HSE06, in VASP, 4 runs (174 atoms): 3,282 to 4,092 s each on 16 vCPUs (AMD EPYC, Intel Xeon).", "LAK ground state, with core levels and field gradients, in VASP (174 atoms): 840 s on 16 vCPUs (AMD EPYC).", "HSE06 ground state, with core levels and field gradients, in VASP (174 atoms): 3,324 s on 16 vCPUs (AMD EPYC)."]}